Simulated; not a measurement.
{"film": "amorphous In–Zn oxide (In:Zn = 1:2)", "defect": "one added H", "method": "Plane-wave PAW DFT in VASP 6.6.1, with the potentials In_d, Ga_d_GW, Zn, O and H, at 450 eV, in a periodic amorphous cell of about 72 metal atoms, made self-consistent at the one k-point (¼, ¼, ¼). Each run begins with a rough one in PBEsol, which in a charged cell gives a BRMIX warning, as it starts from neutral atoms. Every run is a single point at a structure that r²SCAN relaxed in our DFT code, in a cell that a learned potential had quenched. A defect's structure is a minimum from a search about one site. It needn't be the lowest there, nor its charge the stable one. The cell has one defect for about 100 O, and a uniform background cancels any charge. Its O are matched to the perfect film's by the least movement, which also names any vacant site, and a distance from the defect is from the nearest of that site and its H. r²SCAN and LAK are meta-GGAs, and HSE06 is a screened hybrid. A quadrupole coupling, as NMR sees it, is C_Q = eQV_zz/h, where V_zz is the largest principal value in size of the electric field gradient at the nucleus, with the atoms at rest and no spin. η is that tensor's asymmetry, from 0 to 1, and near 1 the sign of C_Q means little. Q is 2.85783 for ²H, −25.58 for ¹⁷O, 772 for ¹¹⁵In, 107 for ⁷¹Ga and 122 for ⁶⁷Zn, in mb (Pyykkö, Mol. Phys. 116, 1328, 2018), the last good to 8%. The cores are frozen, so their polarisation is left out. The atoms described are any H, any hydroxyl's O, the nearest metal to any H on metal and, where electrons are trapped, the nearby metal or pair of metals whose spheres gain most s electrons in r²SCAN. Beside an H, those must also match the metals that hold the electrons in our DFT code. If that leaves no O or no metal, the most changed one is added, which is that within 4 Å whose 1s level the defect moves most, up or down. In, Ga and Zn count as bonded to O within 2.65, 2.35 and 2.5 Å, and to H within 2.45, 2.2 and 2.25, and H to O within 1.3.", "film's_making": "The film is modelled by 7 cubic, periodic and stoichiometric cells of 156 atoms, with no surface and no hydrogen of their own. A learned potential cooled each from a melt, at 10 K/ps from 1,900 to 700 K, at no pressure. 1 more of this film's cells was dropped for beginning to crystallise. r²SCAN relaxed the cells to zero pressure, though a cube keeps a shear stress of about 1 GPa, and aged them: it put a vacancy (neutral, and +2) or a proton at each O, or a hydride beside each metal atom, relaxed, undid that and relaxed again, and kept any form that was over 0.04 eV lower with no O–O or metal–metal bond. A wider search can still find lower ones. A sputtered or ALD film isn't made so, and its structure may differ.", "known_errors": "Against PySCF's r²SCAN with all electrons in 11 small molecules, the gradients at In, Ga and Zn were on average 10 to 12% too small with the usual potentials, and 2 to 4% with semicore ones, which free the next s and p shells. With either they were about 4% too small at O, and 3% too large at H. In four cells of amorphous InGaZnO₄, semicore potentials raised In's by 10%, Ga's by 9% and Zn's by 4%. No value here is corrected for that. In five defects' cells with the usual potentials, a cutoff of 600 eV or four k-points moved an element's in r²SCAN by under 1% on average. No larger cell was tried, and no second code has repeated a film.", "lab_check": "Against seven measured couplings of Zn, Ga and O in crystalline oxides and hydroxides, r²SCAN's median miss was 20%, which misses our bar of 15%, LAK's 20% and HSE06's 18%. r²SCAN's were 20 to 26% too small at three Ga, 43% at the one Zn, and up to 17% too large at three O. With semicore potentials, which we tried afterwards, its median miss was 18%. We found none at In or H, or in a film.", "series": "Quadrupole couplings: added H atoms in amorphous In–Zn oxide (In:Zn = 1:2)", "cell": {"name": "cell 5, site 111", "atoms_with_no_defect": "In24 Zn48 O84", "side_Å": 12.48, "film's_density_g/cm³": 6.17}, "charge": "−1", "hydrogen_is": "H on metal", "atoms_within_4_Å_of_the_defect_or_described_below,_by_their_numbers_in_this_cell,_xyz_in_Å": "H 156: 0.00 0.00 0.00; In 8: -0.76 -1.57 -0.55; Zn 50: 0.85 0.20 1.65; Zn 68: -0.06 1.95 -0.76; O 82: -0.06 1.94 1.23; O 126: 1.11 -1.75 -1.48; O 114: 2.30 -0.89 0.94; O 113: -2.56 -0.62 0.16; O 129: -1.41 1.23 -2.03; O 111: -0.92 -0.68 2.54; O 101: 1.90 1.80 -1.05; In 9: 2.61 -0.22 -1.13; In 14: -2.09 1.00 1.69; O 136: -0.05 -3.12 0.64; Zn 70: -2.89 -0.04 -1.68; Zn 29: 2.05 -2.77 0.10; Zn 41: -0.29 -2.57 2.46; O 99: 1.44 0.80 3.42; O 141: -1.76 -2.88 -1.88; Zn 51: 1.11 -1.55 -3.37; O 91: -2.79 2.72 0.59; Zn 44: 1.10 3.42 1.69", "about_this_form": ["This form came from a search for H on metal, which usually isn't the lowest at this charge: in r²SCAN a hydroxyl beside a metal–metal bond is often lower."], "nuclei": [{"nucleus": "²H of atom 156", "is": "an H on metal", "neighbours_(and_how_many_O_each_metal_has)": "In at 1.83 Å (4 O), Zn at 1.87 Å (4 O), Zn at 2.09 Å (4 O); nearest O at 2.30 and 2.55 Å", "C_Q_MHz": {"r²SCAN": 0.044, "LAK": 0.046, "HSE06": 0.045}, "η": {"r²SCAN": 0.46, "LAK": 0.45, "HSE06": 0.53}}, {"nucleus": "¹⁷O of atom 136", "is": "the most changed O within 4 Å", "neighbours_(and_how_many_O_each_metal_has)": "Zn at 1.92 Å (4 O), In at 2.08 Å (4 O), In at 2.15 Å (5 O), Zn at 2.19 Å (5 O)", "from_the_defect_Å": 3.19, "in_the_perfect_film": "Zn at 1.97 Å (4 O), In at 2.06 Å (4 O), Zn at 2.11 Å (4 O), In at 2.25 Å (5 O)", "moved_from_there_Å": 0.15, "in_the_perfect_film_in_r²SCAN": {"C_Q_MHz": 1.73, "η": 0.8}, "C_Q_MHz": {"r²SCAN": -1.51, "LAK": -1.43, "HSE06": -1.56}, "η": {"r²SCAN": 0.83, "LAK": 0.79, "HSE06": 0.91}}, {"nucleus": "¹¹⁵In of atom 8", "is": "the nearest metal to an H on metal", "neighbours": "O at 2.08, 2.10, 2.11 and 2.16 Å; H at 1.83 Å; nearest metal Zn at 2.85 Å", "from_the_defect_Å": 1.83, "in_the_perfect_film": "O at 2.01, 2.06, 2.06 and 2.08 Å; nearest metal Zn at 2.88 Å", "moved_from_there_Å": 0.14, "in_the_perfect_film_in_r²SCAN": {"C_Q_MHz": 158, "η": 0.82}, "C_Q_MHz": {"r²SCAN": 234, "LAK": 235, "HSE06": 251}, "η": {"r²SCAN": 0.29, "LAK": 0.31, "HSE06": 0.29}}], "other_atoms_within_4_Å": {"columns": "the atom (and its neighbours), its distance from the defect in Å, C_Q in MHz in the perfect film in r²SCAN, the same here in r²SCAN, LAK and HSE06, and η here in r²SCAN", "rows": ["Zn 50 (4 O and 1 H, was 4 O) 1.87 18.4 25.2 26.1 26.1 0.41", "Zn 68 (4 O and 1 H, was 4 O) 2.09 -17.1 -14.3 -14.6 -14.8 0.85", "O 82 (InZn3) 2.30 2.08 -2.97 -2.96 -3.11 0.73", "O 126 (In2Zn2, was In2Zn) 2.55 4.43 2.40 2.26 2.55 0.20", "O 114 (InZn3) 2.64 1.70 1.02 0.95 1.00 0.84", "O 113 (In2Zn2) 2.64 -3.24 -2.92 -2.74 -3.08 0.22", "O 129 (Zn4) 2.76 -2.11 -2.10 -1.96 -2.12 0.70", "O 111 (InZn3) 2.78 4.24 4.53 4.26 4.70 0.40", "O 101 (In2Zn2) 2.82 -2.70 2.38 2.28 2.49 0.88", "In 9 (6 O) 2.86 197 -140 -140 -148 0.54", "In 14 (6 O) 2.87 -54 101 100 106 0.91", "Zn 70 (4 O) 3.34 13.3 13.5 13.7 13.7 0.91", "Zn 29 (5 O, was 4 O) 3.44 22.6 -18.1 -18.5 -18.7 0.51", "Zn 41 (4 O) 3.57 -11.7 -14.8 -15.0 -15.2 0.87", "O 99 (InZn3) 3.79 -2.85 -2.78 -2.61 -2.98 0.30", "O 141 (InZn3) 3.86 -3.18 -3.07 -2.92 -3.18 0.01", "Zn 51 (4 O) 3.88 24.6 22.1 22.4 22.7 0.36", "O 91 (InZn3) 3.94 2.05 1.78 1.68 1.86 0.77", "Zn 44 (4 O, was 5 O) 3.97 19.0 -21.7 -22.1 -22.8 0.46"]}, "run_times": ["r²SCAN ground state, with core levels and field gradients, in VASP, 2 runs (156 to 157 atoms): 573 to 938 s each on 16 vCPUs (AMD EPYC).", "LAK ground state, with core levels and field gradients, in VASP (157 atoms): 513 s on 16 vCPUs (Intel Xeon).", "HSE06 ground state, with core levels and field gradients, in VASP (157 atoms): 2,304 s on 16 vCPUs (AMD EPYC)."]}